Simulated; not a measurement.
{"formula": "CrPd6Te", "space_group": "P4/mmm", "property": "altermagnetism and spin splitting", "method": {"name": "r²SCAN", "program": "dft", "known_error": "Its classing of a given order agreed with a second analysis for all 137 antiferromagnets in our tests, so it is as sure as the calculated order and structure."}, "notes": ["In the calculated order, spins are opposed in all of the Cr–Cr pairs at 3.98 Å and in none at 5.62 Å. The real crystal's pattern can be another.", "The values leave out spin–orbit coupling.", "The remaining notes are on the crystal's structure and ground state.", "r²SCAN can give a metal moments that are too large, or that the real one lacks, and can choose the wrong order."], "values": {"is_altermagnet": false, "largest_spin_moment_within_a_sphere_μB": 3.42}, "structure": {"cell": {"a": 3.977, "c": 7.948}, "sites": [["Cr", "1a", 0, 0, 0], ["Pd", "1c", 0.5, 0.5, 0], ["Pd", "1d", 0.5, 0.5, 0.5], ["Pd", "4i", 0, 0.5, 0.2397], ["Te", "1b", 0, 0, 0.5]], "relaxed_in": "r²SCAN", "starting_structure": "a calculated one from the Alexandria database"}, "ground_state": {"method": "r²SCAN", "program": "dft", "energy_above_hull_meV_per_atom": 52, "magnetic_order": "antiferromagnetic"}, "notes_on_the_results": {"notes": ["It isn't an altermagnet, since a translation takes one spin's atoms to the other's, which makes the two spins' bands the same at every k-point. None of the orders that were searched is one."]}}